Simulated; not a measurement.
{"formula": "NaH2AsO4·H2O", "space_group": "P2_1/m", "property": "Seebeck coefficient against doping and temperature", "of": {"carriers": "electrons"}, "method": {"name": "Boltzmann equation at a constant relaxation time, on r²SCAN's bands with spin–orbit coupling and without rVV10", "program": "The DFT code and BoltzTraP2 26.3.1", "known_error": "In our only tests with gaps over 1 eV in r²SCAN, on three oxides and TiCoSb, whose gaps reach 2.2 eV, it fell short of all 14 measured coefficients, typically by a third."}, "notes": ["BoltzTraP2 interpolated the bands from 156 k-points that symmetry leaves distinct, and misses further points near the edges by about 1 meV.", "Each mass is that of one parabolic band with as many electrons and the same conductivity or Seebeck coefficient.", "The values without an axis are for grains of all orientations side by side. In so low a symmetry the axes are the conductivity's principal ones, which are found anew at each doping and temperature.", "While one sign of carrier conducts, the coefficient depends on how the relaxation time changes with energy, and not on its length. The second set of values has scattering in proportion to the density of states, which in doped crystals missed measurements by more, nearly always falling short, and sometimes had the wrong sign.", "The highest power factor is sought among the dopings of 10¹⁷ to 10²¹ per cm³ that give the coefficient the carriers' own sign, and leave the Fermi level within 0.5 eV of the gap.", "Doping only moves the Fermi level in the static crystal's bands, which is crude at 10²¹ per cm³. Phonon drag and polarons are left out, and whether the crystal can be so doped or so heated isn't calculated.", "The remaining notes are on the crystal's structure and ground state.", "The gap in r²SCAN+rVV10 is typically 20 to 30% too narrow, by our tests."], "caution": "Some of these results are doubtful; see the notes after them.", "structure": {"cell": {"a": 5.353, "b": 7.06, "c": 5.844, "beta": 92.54}, "sites": [["Na", "2a", 0, 0, 0], ["H", "2e", 0.3256, 0.25, 0.7946], ["H", "2e", 0.4542, 0.25, 0.0387], ["H", "4f", 0.2526, 0.059, 0.415], ["As", "2e", 0.6882, 0.25, 0.4775], ["O", "2e", 0.2905, 0.25, 0.9581], ["O", "2e", 0.3746, 0.25, 0.5013], ["O", "2e", 0.7728, 0.25, 0.2097], ["O", "4f", 0.1926, 0.5682, 0.3542]], "relaxed_in": "r²SCAN+rVV10", "starting_structure": "a measured one, of the deuterated compound, from the Crystallography Open Database"}, "values": {"net_doping_per_cm3": [1e+18, 1e+19, 1e+20, 1e+21], "seebeck_coefficient_microvolt_per_K": {"300 K": [-418, -226, -76, null], "600 K": [-508, -312, -136, null], "900 K": [-562, -365, -180, null]}, "seebeck_coefficient_with_scattering_by_density_of_states_microvolt_per_K": {"300 K": [-368, -181, -49, null], "600 K": [-458, -264, -96, null], "900 K": [-510, -314, -133, null]}, "seebeck_coefficient_by_axis_microvolt_per_K": {"best conducting": {"300 K": [-418, -226, -76, null], "600 K": [-509, -313, -136, null], "900 K": [-564, -367, -182, null]}, "second": {"300 K": [-418, -226, -76, null], "600 K": [-509, -313, -136, null], "900 K": [-563, -366, -180, null]}, "third": {"300 K": [-417, -226, -75, null], "600 K": [-508, -312, -134, null], "900 K": [-560, -363, -177, null]}}, "conductivity_over_relaxation_time_1e18_per_ohm_m_s": {"300 K": [0.05, 0.49, 4.7, null], "600 K": [0.048, 0.48, 4.6, null], "900 K": [0.046, 0.46, 4.5, null]}, "conductivity_over_relaxation_time_by_axis_1e18_per_ohm_m_s": {"best conducting": {"300 K": [0.052, 0.51, 4.9, null], "600 K": [0.05, 0.5, 4.8, null], "900 K": [0.048, 0.48, 4.7, null]}, "second": {"300 K": [0.051, 0.51, 4.9, null], "600 K": [0.049, 0.49, 4.8, null], "900 K": [0.048, 0.48, 4.6, null]}, "third": {"300 K": [0.046, 0.46, 4.4, null], "600 K": [0.044, 0.44, 4.3, null], "900 K": [0.043, 0.42, 4.1, null]}}, "fermi_level_above_the_conduction_band_bottom_eV": {"300 K": [-0.06, 0.01, 0.13, null], "600 K": [-0.18, -0.05, 0.12, null], "900 K": [-0.31, -0.13, 0.09, null]}, "conductivity_mass_in_electron_masses": {"300 K": [0.57, 0.57, 0.6, null], "600 K": [0.59, 0.59, 0.61, null], "900 K": [0.61, 0.61, 0.63, null]}, "seebeck_mass_in_electron_masses": {"300 K": [0.55, 0.56, 0.57, null], "600 K": [0.56, 0.56, 0.57, null], "900 K": [0.57, 0.57, 0.58, null]}, "highest_power_factor_over_relaxation_time_1e10_W_per_m_K2_s": {"300 K": 3.1, "600 K": 8.5, "900 K": 15}, "doping_at_that_power_factor_per_cm3": {"300 K": 4e+19, "600 K": 1e+20, "900 K": 2e+20}, "seebeck_coefficient_at_that_power_factor_microvolt_per_K": {"300 K": -131, "600 K": -136, "900 K": -137}, "gap_of_these_bands_eV": 4.85}, "ground_state": {"method": "r²SCAN+rVV10", "program": "dft", "energy_above_hull_meV_per_atom": 0, "magnetic_order": "none"}, "notes_on_the_results": {"notes": ["The bands have a gap of 4.85 eV, against a gap of 4.85 eV without spin–orbit coupling.", "Within 0.3 eV of their bottom, the conduction bands have minima at Γ (one valley).", "A null Seebeck coefficient at one doping is where the Fermi level would lie over 0.5 eV beyond the gap, which wasn't calculated.", "The remaining notes are on the crystal's structure and ground state.", "Its volume ends 6% smaller than in the measured structure from which it began. The calculation leaves out thermal and zero-point expansion."]}, "run_times": {"this_property": ["r²SCAN single point (22 atoms, 48 k-points): 7 s on 4 vCPUs (AMD EPYC).", "r²SCAN single point (22 atoms, 180 k-points): 7 s on 16 vCPUs (AMD EPYC).", "r²SCAN single point with band energies (22 atoms, 48 k-points, bands at 103 k-points): 7 s on 16 vCPUs (AMD EPYC).", "r²SCAN single point with band energies, 2 runs (22 atoms, 48 k-points): 10 s (bands at 17 k-points) and 11 s (bands at 28 k-points) on 4 vCPUs (AMD EPYC).", "r²SCAN+SOC single point with band energies, 3 runs (22 atoms, 48 k-points): from 15 s (bands at 42 k-points) to 27 s (bands at 62 k-points) on 16 vCPUs, summing to 64 s.", "BoltzTraP2, band interpolation and Boltzmann transport (22 atoms, 14 bands, 156 irreducible k-points): 6 s on 4 vCPUs (AMD EPYC).", "BoltzTraP2, band interpolation and search for valleys (22 atoms, 14 bands, 156 irreducible k-points): 3 s on 4 vCPUs (AMD EPYC).", "Together these used 23 vCPU-minutes."]}}